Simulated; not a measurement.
{"formula": "WMoSe4", "space_group": "P-6m2", "property": "relaxed structure and formation energy", "method": {"name": "r²SCAN+rVV10", "program": "our DFT code", "known_error": "On layered crystals in our tests, it missed measured formation enthalpies by 0.08 eV per atom and volumes by 1.9% on average. Its competing phases and elements may have used one too. Put on one zero, their energies agreed within 0.13 meV per atom in nine of ten, but about one magnetic run in fifty ended in another state."}, "notes": ["A learned potential took the relaxation's first steps, and DFT finished it. No distortion of lower symmetry was looked for, except any that an order of spins or orbitals brings, so the crystal may be unstable against one.", "The values with spin–orbit coupling rest on a further run, with no atom moved. All the others leave it out. In our tests on six compounds, our DFT code and VASP differed by 0.01 eV per atom on average in the coupling's effect on the formation energy.", "The hull is built from a list of measured and predicted phases of these elements, in the same method. Most of those were relaxed by a learned potential and then loosely by DFT, which in a few left the potential's cell as it was.", "In our tests the cohesive energies of 22 transition metals missed by 0.4 eV per atom on average, and a compound carries its elements' errors in proportion.", "A label such as Se1 counts that element's sites, in the structure's order.", "Through its 6 Se, W shares edges with 6 W. Through its 6 Se, Mo shares edges with 6 Mo.", "The formation energy is relative to bcc W, bcc Mo and trigonal Se."], "caution": "Some of these results are doubtful; see the notes after them.", "structure": {"cell": {"a": 3.302, "c": 13.122}, "sites": [["W", "1a", 0, 0, 0], ["Mo", "1d", "1/3", "2/3", 0.5], ["Se", "2g", 0, 0, 0.3736], ["Se", "2h", "1/3", "2/3", 0.1269]], "relaxed_in": "r²SCAN+rVV10", "before_relaxation": {"source": "a calculated one from the Alexandria database", "space_group": "P-6m2", "cell": {"a": 3.322, "c": 14.674}, "sites": [["W", "1a", 0, 0, 0], ["Mo", "1d", "1/3", "2/3", 0.5], ["Se", "2g", 0, 0, 0.386], ["Se", "2h", "1/3", "2/3", 0.1147]]}}, "values": {"formation_energy_eV_per_atom": -0.684, "energy_above_hull_meV_per_atom": 1, "cohesive_energy_eV_per_atom": 4.89, "band_gap_eV": 1.02, "gap_is_direct": false, "least_direct_gap_eV": 1.36, "density_g_per_cm3": 7.98, "volume_Å3_per_atom": 20.66, "magnetic_order": "none", "formation_energy_with_spin_orbit_eV_per_atom": -0.671, "band_gap_with_spin_orbit_eV": 0.96, "least_direct_gap_with_spin_orbit_eV": 1.12, "dimensions_of_bonding": 2, "is_polar": false, "nearest_neighbours_Å": {"Mo–Se": 2.53, "W–Se": 2.53}, "neighbours": {"W": "6 Se at 2.53 Å and 6 W at 3.30 Å [WSe₆ trigonal prism]", "Mo": "6 Se at 2.53 Å and 6 Mo at 3.30 Å [MoSe₆ trigonal prism]", "Se1": "3 Mo at 2.53 Å", "Se2": "3 W at 2.53 Å"}, "lowest_mixture_of_other_formulas": [{"formula": "W2MoSe6", "space_group": "Cmcm", "share_of_atoms": 0.75, "formation_energy_eV_per_atom": -0.663, "structure_is_from": "our own calculations"}, {"formula": "MoSe2", "space_group": "R3m", "share_of_atoms": 0.25, "formation_energy_eV_per_atom": -0.754, "structure_is_from": "the Materials Project"}], "energy_above_that_mixture_meV_per_atom": 1}, "measured": ["Measured on Mo0.5W0.5Se2 (monolayer, P63/mmc): optical gap 1.65 eV (monolayer, 12 K, photoluminescence).", "Measured on Mo0.5W0.5Se2 (monolayer, P63/mmc): optical gap 1.63 eV (monolayer, 12 K, photoluminescence).", "Measured on Mo0.5W0.5Se2 (monolayer, P63/mmc): optical gap 1.57 eV (monolayer, 300 K, photoluminescence).", "Measured on MoWSe4 (alloy, P63/mmc): smallest direct gap 1.6 eV (80 K, reflectance).", "Measured on MoWSe4 (alloy, P63/mmc): smallest direct gap 1.56 eV (optical absorption at room temperature)."], "notes_on_the_results": {"notes": ["The strongest bonds, judged by their lengths, form layers, and the shortest contact between those is Se–Se at 3.76 Å.", "Another structure of this formula, one from the Materials Project in space group P3m1, lies 19 meV per atom above the crystal.", "No moments survive from a start with parallel spins.", "The band gap is indirect, from Γ to a point near k = (0.18, 0.18, 0). The least direct gap lies at K. Here k is in the reciprocal axes of the conventional cell.", "At its size, the gap in r²SCAN+rVV10 is typically 20 to 40% too narrow, by our tests, and can be under half the real one."]}, "run_times": {"relaxation_and_ground_state": ["The learned potential PET-MAD, first guess at the structure, which DFT may not use (6 atoms): 13 s on 4 vCPUs (Intel Xeon).", "Our DFT code, r²SCAN+rVV10 single point, 2 runs (6 atoms): 5 s (72 k-points) and 11 s (98 k-points, spin-polarised) on 4 vCPUs (AMD EPYC).", "Our DFT code, r²SCAN+rVV10 relaxation, 3 runs (6 atoms): from 5 s (98 k-points, 2 steps) to 9 s (363 k-points, 4 steps) on 4 vCPUs (AMD EPYC), summing to 23 s.", "Our DFT code, r²SCAN+rVV10 single point with band energies, 2 runs (6 atoms, 98 k-points): 5 s (bands at 18 k-points) and 7 s (bands at 70 k-points) on 4 vCPUs (AMD EPYC).", "Our DFT code, r²SCAN+rVV10+SOC single point with band energies (6 atoms, 72 k-points, bands at 9 k-points): 13 s on 4 vCPUs (AMD EPYC).", "Together these used 5.1 vCPU-minutes."]}}